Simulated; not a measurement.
{"formula": "SiH2S", "space_group": "Pmmn", "property": "Bader charges", "method": {"name": "r²SCAN+rVV10, with Bader's analysis of the density", "program": "our DFT code", "known_error": "In our tests on over 100 crystals, our DFT code's and VASP's mean charges of an element differed by 0.01 e in the median, and by about 0.3 e at most, in perchlorates, where our DFT code's match a calculation with all the electrons."}, "notes": ["A Bader charge is not an oxidation state: in a salt it's usually smaller, and in an alloy it also counts how the atoms share the space.", "Our own script averages the atoms' charges, and gives any maximum of the density on a bond between two like atoms of a non-metal or metalloid to those atoms.", "The remaining notes are on the crystal's structure and ground state.", "The gap in r²SCAN+rVV10 is typically 20 to 30% too narrow, by our tests."], "values": {"mean_charges_e": {"Si": 2.73, "H": -0.67, "S": -1.39}, "mean_basin_volumes_Å3": {"Si": 6.1, "H": 11.6, "S": 34.5}}, "structure": {"origin_choice": 2, "cell": {"a": 3.315, "b": 8.171, "c": 4.704}, "sites": [["Si", "2a", 0.25, 0.25, 0.113], ["H", "4e", 0.25, 0.1019, 0.932], ["S", "2b", 0.25, 0.75, 0.5991]], "relaxed_in": "r²SCAN+rVV10", "starting_structure": "a calculated one from the Alexandria database"}, "ground_state": {"method": "r²SCAN+rVV10", "program": "our DFT code", "energy_above_hull_meV_per_atom": 17, "magnetic_order": "none"}, "run_times": {"this_property": ["Our DFT code, r²SCAN+rVV10 single point with Bader charges (8 atoms, 288 k-points): 16 s on 4 vCPUs (Intel Xeon)."]}}